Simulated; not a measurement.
{"formula": "Mg31NiO32", "space_group": "Pm-3m", "property": "orbital make-up of the electronic states", "method": {"name": "r²SCAN+U (U = 2.4 eV on Ni), with Löwdin's projections of the states", "program": "our DFT code", "known_error": "In our tests on eleven compounds of Cr to Ni, VASP's U, which acts on other orbitals than our DFT code's, gave the d states 1 to 9 points more of the valence edge, in one made the lowest empty state another band's, and moved the d states' centre up by up to 0.4 eV and the anion's p down by up to 0.6 in the five where those were compared, while another choice of orbitals often changes a share by 10 to 60% of itself."}, "notes": ["Our DFT code projects the states on free atoms' orbitals, made orthogonal by Löwdin's method, and our own script averages over energy, so counts and shares are approximate.", "A shell's centre is the mean energy of the middle 80% of its filled states, over all its element's atoms, and its marks are the means around their 10% and 90% points. Its count includes its share of the bonds, so a formally empty shell has one too.", "What a shell has below the lowest energy that is counted, as in the 2s bands of N, O and F, is left out, so its count can be short.", "Energies are from the valence-band top, and states are counted down to −12 eV. A shell may have gaps between its marks, so its centre is a mean and needn't be a level. Weight in a distant band can pull a mark far out, and the centre too.", "The U lowers the filled states of the shell that it acts on and raises the empty ones, so these figures depend on its size.", "The shares of the highest filled and the lowest empty state are means over any states that are degenerate with them. Those within 0.3 eV can differ, since a flatter band nearby can outweigh that state.", "The rest of the states lies in shells that aren't named, such as most elements' outer s, or in no orbital, as between the atoms. Most metals' empty p shells aren't projected on, so their neighbours' counts and shares take in part of that weight.", "The remaining notes are on the crystal's structure and ground state.", "In our tests on oxides of divalent Mn or Ni, the gap in r²SCAN with a U was mostly too narrow, by up to 1.8 eV.", "r²SCAN+U can choose the wrong magnetic order, or give one to a crystal that really has none."], "caution": "The crystal's structure or ground state is in some doubt; see the notes after the results.", "values": {"filled_shells": {"Ni 3d": {"electrons_per_atom": 8.2, "centre_eV": -2.42, "lower_mark_eV": -4.8, "upper_mark_eV": -0.5}, "O 2p": {"electrons_per_atom": 5.5, "centre_eV": -2.2, "lower_mark_eV": -4.2, "upper_mark_eV": -0.9}}, "shares_within_0.3_eV_of_the_valence_band_top_percent": {"O 2p": 76, "Ni 3d": 21, "the rest": 3}, "shares_within_0.3_eV_of_the_conduction_band_bottom_percent": {"Ni 3d": 83, "O 2p": 13, "the rest": 4}, "shares_of_the_highest_filled_state_percent": {"O 2p": 79, "Ni 3d": 19, "the rest": 2}, "shares_of_the_lowest_empty_state_percent": {"Ni 3d": 83, "O 2p": 12, "the rest": 5}, "other_spins_edge_below_the_valence_band_top_eV": 0.36, "other_spins_edge_above_the_conduction_band_bottom_eV": 0.84, "top_and_bottom_have_opposite_spins": true}, "structure": {"cell": {"a": 8.407}, "sites": [["Mg", "1a", 0, 0, 0], ["Mg", "3c", 0, 0.5, 0.5], ["Mg", "3d", 0.5, 0, 0], ["Mg", "12i", 0, 0.2501, 0.2501], ["Mg", "12j", 0.5, 0.2505, 0.2505], ["Ni", "1b", 0.5, 0.5, 0.5], ["O", "6e", 0.25, 0, 0], ["O", "6f", 0.2488, 0.5, 0.5], ["O", "8g", 0.2502, 0.2502, 0.2502], ["O", "12h", 0.2502, 0.5, 0]], "relaxed_in": "r²SCAN+U (U = 2.4 eV on Ni)", "starting_structure": "a guess, made by putting other elements into another crystal's structure, and relaxing or resizing it with learned potentials"}, "ground_state": {"method": "r²SCAN+U", "program": "our DFT code", "energy_above_hull_meV_per_atom": 1, "magnetic_order": "ferromagnetic", "kind_of_order_is_decided_in_this_method": false}, "notes_on_the_results": {"notes": ["The remaining notes are on the crystal's structure and ground state.", "The magnetic order is undecided, since the lowest states are too close to rank with confidence. The spins lie 8.4 Å or more apart and hardly couple, so they would be paramagnetic at all but the lowest temperatures."]}, "run_times": {"this_property": ["Our DFT code, r²SCAN+U single point with density of states (64 atoms, 3×3×3 k-mesh, 7×7×7 k-mesh for the density of states, spin-polarised): 86 s on 16 vCPUs (AMD EPYC)."]}}